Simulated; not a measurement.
{"formula": "CuSn2", "space_group": "Pnma", "property": "Bader charges", "method": {"name": "r²SCAN, with Bader's analysis of the density", "program": "our DFT code", "known_error": "In our tests on over 100 crystals, our DFT code's and VASP's mean charges of an element differed by 0.01 e in the median, and by about 0.3 e at most, in perchlorates, where our DFT code's match a calculation with all the electrons."}, "notes": ["Sites are numbered by element in the order of the structure's list, and are given only where an element's atoms differ by 0.05 e or more.", "A Bader charge is not an oxidation state: in a salt it's usually smaller, and in an alloy it also counts how the atoms share the space.", "Our own script averages the atoms' charges, and gives any maximum of the density on a bond between two like atoms of a non-metal or metalloid to those atoms.", "Electrons between the atoms, as in an electride, count as an atom's unless the density has a maximum there.", "The values leave out spin–orbit coupling.", "The remaining notes are on the crystal's structure and ground state.", "r²SCAN puts grey tin, the reference for Sn, about 0.1 eV per atom too far below white tin, the metal (against the real difference in Mehl et al., arXiv:2010.07168). So a metal's formation energy can be about 0.1 eV too high for each Sn atom, as our fit to measured intermetallics also finds, with a wide scatter. That changes its energy above the hull only where elemental Sn is a competing phase."], "caution": "The crystal's structure or ground state is in some doubt; see the notes after the results.", "structure": {"cell": {"a": 5.364, "b": 4.116, "c": 11.614}, "sites": [["Cu", "4c", 0.1285, 0.25, 0.0293], ["Sn", "4c", 0.1223, 0.25, 0.4084], ["Sn", "4c", 0.3913, 0.25, 0.6855]], "relaxed_in": "r²SCAN", "starting_structure": "a calculated one from the Open Quantum Materials Database"}, "values": {"mean_charges_e": {"Cu": -0.29, "Sn": 0.14}, "charges_of_unlike_sites_e": {"Sn1": 0.17, "Sn2": 0.11}, "mean_basin_volumes_Å3": {"Cu": 14.8, "Sn": 24.7}}, "ground_state": {"method": "r²SCAN", "program": "our DFT code", "energy_above_hull_meV_per_atom": 118, "magnetic_order": "none"}, "notes_on_the_results": {"notes": ["The remaining notes are on the crystal's structure and ground state.", "Another structure of this formula, one from Alexandria in space group R-3m, lies 25 meV per atom below the crystal."]}, "run_times": {"this_property": ["Our DFT code, r²SCAN single point with Bader charges (12 atoms, 378 k-points): 19 s on 16 vCPUs (Intel Xeon)."]}}